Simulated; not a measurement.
{"formula": "ZrTi2NiPd3As4", "space_group": "Pm", "property": "plasma frequency and Fermi velocity", "method": {"name": "r²SCAN", "program": "The DFT code and BoltzTraP2 26.3.1", "known_error": "In our tests on 28 metals, its plasma frequencies missed the measured ones by 13% in the median and were mostly too high, most of all in the magnets Fe and FeSn, at 1.7 and 2.6 times the measured."}, "notes": ["BoltzTraP2 interpolated the bands from 2263 irreducible k-points. The sums over the Fermi surface are at 300 K, without spin–orbit coupling. The plasma frequency is Drude's, unscreened. All electrons are taken to have one mean free path λ, which isn't calculated. Correlations that make electrons heavier are left out."], "caution": "Some of these results are doubtful; see the notes after them.", "structure": {"cell": {"a": 6.42, "b": 3.831, "c": 7.442, "beta": 90.19}, "sites": [["Zr", "1a", 0, 0, 0], ["Ti", "1b", 0.0774, 0.5, 0.6185], ["Ti", "1b", 0.5654, 0.5, 0.488], ["Ni", "1b", 0.168, 0.5, 0.2557], ["Pd", "1a", 0.3782, 0, 0.7374], ["Pd", "1a", 0.9122, 0, 0.3707], ["Pd", "1b", 0.6726, 0.5, 0.872], ["As", "1a", 0.3079, 0, 0.4018], ["As", "1a", 0.7896, 0, 0.6781], ["As", "1b", 0.2837, 0.5, 0.9441], ["As", "1b", 0.7594, 0.5, 0.1949]], "relaxed_in": "r²SCAN", "starting_structure": "a calculated one from the Open Quantum Materials Database"}, "values": {"plasma_frequency_eV": 0.78, "rms_fermi_velocity_1e5_m_per_s": 1.6, "resistivity_times_mean_free_path_1e-16_ohm_m2": 141, "lowest_plasma_frequency_eV": 0.51, "highest_plasma_frequency_eV": 0.99, "resistivity_times_mean_free_path_along_best_axis_1e-16_ohm_m2": 86.7, "resistivity_times_mean_free_path_along_worst_axis_1e-16_ohm_m2": 275}, "ground_state": {"method": "r²SCAN", "program": "dft", "energy_above_hull_meV_per_atom": 27, "magnetic_order": "none"}, "notes_on_the_results": {"notes": ["The plasma frequency is 0.99 eV along b, 0.77 at 12° from [10−1] and 0.51 at 20° from [101], with a root mean square of 0.78. On their own k-mesh, these sums have 0.15 states per eV and atom at the Fermi level.", "The resistivity times λ is 86.7 × 10⁻¹⁶ Ω m² along b, 164 at 16° from [10−1] and 275 at 24° from [101], with a harmonic mean of 141.", "In this method it has few carriers, whose number rests on a slight overlap of the bands, so these figures are only rough.", "The remaining notes are on the crystal's structure and ground state.", "The ground state's bands, in r²SCAN, touch or overlap only slightly, and that functional can close a real gap."]}, "run_times": {"this_property": ["r²SCAN single point with band energies, 8 runs (11 atoms, 240 k-points): from 19 s (bands at 116 k-points) to 59 s (bands at 1,131 k-points) on 16 vCPUs (AMD EPYC), summing to 5.3 min.", "BoltzTraP2, band interpolation and Boltzmann transport, 4 runs (11 atoms, 4 bands): from 3 s (116 irreducible k-points) to 25 s (2,263 irreducible k-points) on 4 vCPUs (AMD EPYC), summing to 36 s.", "Together these used 88 vCPU-minutes."]}}